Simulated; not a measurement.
{"material": "amorphous C₆₂Si₃₈ at 2.324 g/cm³", "nominal_atomic_percent": {"C": 62.0, "Si": 38.0}, "how_its_cells_were_made": "Learned potentials (NEPs) cooled 6 melts of about 100 atoms (starting temperature 3500 to 4100 K) at 8.1 to 36 K/ps, at the stated density. Of several coolings of each, the amorphous one of lowest energy was annealed by the learned potential PET-MAD. The amorphous ones were 2 from NEP89 and 3 from the NEP fitted to PBEsol. VASP, in r²SCAN+rVV10 without spin, then relaxed each glass's atoms at 0 K. Springs hindered gas molecules from forming while it was hot. The density is an input. So fast a quench leaves far more dangling bonds than a real film has, and the composition may really crystallise or unmix.", "remarks": ["Some of these results are doubtful; see the notes after them."], "cell": "Number 5 of 5. One cell's values scatter about the glass's.", "atoms_in_the_cell": {"C": 62, "Si": 38}, "structure": {"method": "A learned potential's quench, last relaxed in r²SCAN+rVV10 by our DFT code.", "cubic_cell_side_angstrom": 10.899, "positions_angstrom": {"C": [[5.79, 6.22, 6.98], [0.5, 0.15, 0.64], [10.16, 3.18, 7.96], [5.56, 2.67, 2.11], [6.06, 2.45, 8.49], [3.13, 4.21, 1.15], [7.17, 7.32, 4.24], [8.51, 4.7, 9.63], [7.25, 7.31, 0.18], [5.61, 2.59, 3.61], [7.14, 9.78, 0.03], [10.44, 3.55, 4.87], [7.75, 2.37, 6.75], [0.42, 6.02, 0.78], [9.9, 9.18, 4.46], [5.81, 5.38, 2.63], [4.71, 1.15, 10.65], [3.78, 8.38, 7.37], [0.33, 3.64, 1.95], [0.47, 1.2, 3.76], [1.74, 2.14, 6.92], [10.07, 7.89, 4.2], [6.68, 10.5, 3.98], [2.32, 8.0, 9.21], [1.13, 7.29, 1.02], [8.14, 8.9, 1.97], [5.34, 2.32, 6.23], [4.99, 2.55, 7.57], [2.73, 1.41, 1.71], [7.63, 2.23, 0.14], [6.63, 8.49, 10.62], [7.96, 7.59, 1.43], [7.41, 2.42, 8.12], [1.8, 7.08, 2.25], [2.04, 10.24, 7.98], [3.31, 0.62, 5.04], [2.16, 9.78, 3.65], [4.66, 8.48, 2.52], [2.67, 3.42, 4.21], [5.62, 4.46, 10.63], [2.66, 8.93, 8.1], [1.33, 0.05, 8.97], [10.31, 0.98, 0.4], [5.9, 5.91, 8.3], [5.21, 8.72, 10.16], [9.87, 6.63, 3.91], [8.43, 1.97, 2.86], [8.92, 5.29, 6.48], [7.3, 4.84, 2.56], [0.08, 5.87, 9.14], [3.78, 6.76, 4.44], [3.36, 10.55, 4.09], [2.1, 6.22, 6.74], [7.96, 10.04, 1.13], [6.73, 2.08, 5.85], [0.61, 5.14, 1.94], [2.88, 4.61, 8.9], [1.46, 10.64, 10.44], [10.33, 1.93, 10.17], [1.53, 5.79, 2.76], [10.87, 5.43, 10.47], [1.33, 5.79, 5.72]], "Si": [[1.18, 2.61, 5.06], [4.88, 4.33, 1.42], [5.62, 10.55, 10.26], [1.73, 6.28, 8.54], [10.17, 2.59, 3.27], [2.92, 8.09, 3.29], [2.47, 5.34, 4.28], [6.33, 4.34, 4.15], [5.42, 7.0, 3.46], [4.19, 7.64, 9.05], [4.16, 2.29, 4.77], [7.02, 1.41, 4.11], [0.49, 10.4, 4.65], [8.25, 6.42, 2.89], [0.12, 3.52, 0.07], [2.01, 0.35, 6.39], [7.92, 9.12, 3.89], [5.95, 2.58, 10.3], [7.25, 5.99, 5.73], [5.07, 10.21, 3.18], [8.7, 2.82, 9.49], [0.44, 1.87, 8.5], [10.4, 5.42, 5.26], [1.42, 0.3, 2.38], [3.12, 3.0, 7.88], [9.65, 5.01, 8.24], [4.1, 8.64, 0.81], [7.39, 3.11, 1.79], [3.94, 6.91, 6.3], [4.51, 5.35, 9.44], [2.4, 3.77, 10.49], [7.03, 5.61, 10.05], [8.57, 0.96, 1.23], [2.81, 1.29, 10.69], [9.31, 3.35, 6.36], [4.6, 1.15, 1.66], [2.24, 3.13, 2.32], [1.88, 8.68, 10.87]]}}, "density": {"method": "It's an input.", "g_per_cm3": 2.32}, "pressure": {"method": "The static pressure at that density, in r²SCAN+rVV10 by our DFT code.", "known_error": "It was within 1.5 GPa of VASP's in 19 films. It depends on the quench, and isn't a prediction of a deposited film's stress.", "gpa": -4.7}, "thermal_conductivity": {"method": "Calculated by the harmonic theory of Allen and Feldman, in r²SCAN+rVV10 without spin, by our plane-wave PAW DFT code. That relaxed the cell's atoms again at its volume, to 0.003 eV/Å, and found its force constants by perturbation theory, at 500 eV and the k-point (¼, ¼, ¼). They were interpolated to 4×4×4 wavevectors. The long-ranged forces of the Born charges are left out in this cell, where the filled and empty levels at that k-point, which may be a defect's, lie within 0.5 eV, and the levels there are smeared by 0.05 eV. A mode's diffusivity sums its couplings to the others by the heat flux, and we gave that sum's delta function a Gaussian's standard deviation of 1.8 meV, which is four spacings of the lower half of the modes. The modes have Bose–Einstein statistics, and the structure is frozen at every temperature. Anharmonicity, the long free paths of sound waves, any electrons' heat and a film's interfaces are left out.", "known_error": "It failed its check, and can read far too low. For 17 films of silicon nitride, silicon and carbon at room temperature, it gave a median 0.7 of the measured value, and 0.4 to 1.0 for eight in ten. It told them apart no better than one constant does. Hydrogenated silicon came out at a third of the measured value, and a bulk diamond-like carbon at under a tenth. Three carbon films read 0.8 to 1.5 at room temperature, and 0.4 to 0.9 at 100 K.", "cautions": ["Some of these results are doubtful; see the notes after them."], "at_300_k_w_per_m_k": 0.996, "along_x_y_and_z_at_300_k_w_per_m_k": [0.913, 0.975, 1.1], "by_temperature_w_per_m_k": {"100 K": 0.415, "150 K": 0.649, "200 K": 0.813, "250 K": 0.922, "300 K": 0.996, "400 K": 1.08, "500 K": 1.13, "600 K": 1.16}, "notes_on_the_results": {"cautions": ["In this cell, halving or doubling the Gaussian changes the value at 100 K by 14%."]}}, "notes_on_the_results": {"remarks": ["1 of the 6 melts ended with crystallites or stacked layers, and is left out."]}, "run_times": ["r²SCAN+rVV10 relaxation, perturbation theory and Allen–Feldman sums in our DFT code (100 atoms): 438 s on 16 vCPUs (AMD EPYC)."]}